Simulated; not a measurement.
{"material": "amorphous SiO₂/largely crystalline HfO₂ with an oxide layer of Pm, at 3.6×10¹⁴ cations/cm²", "family": "thinner and thicker dipole layers between amorphous silica and largely crystalline hafnia", "design": {"dopant": "Pm", "codopant": null, "share": 50, "cations": 4}, "added_cations_1e14_per_cm2": {"Pm": 3.63}, "method": "Learned potentials made this structure. NEP89 quenched the two films, and PET-MAD relaxed them, and then, with every mass set to 25 u, melted the middle of the stack at 5000 K, held it at 3200 K for 4.5 ps, cooled it to 1400 K in 9 ps and then to 100 K, and relaxed it. r²SCAN in our DFT code at 500 eV (PAW, Γ point, dipole correction) then relaxed it for up to 12 steps, towards 0.12 eV/Å. Atoms tagged 0 stayed where the potentials put them, and those tagged 2 moved as one body. The undoped stacks' and crystalline oxides' values were calculated beforehand in our DFT code, with the same PAW files. A threshold shift is the vacuum step of a blank, which is the same stack with a layer of HfO₂, less this stack's. The learned potential is poor for open 4f shells, so it melted La in place of Pm, and only the DFT relaxation tells the two apart. There Pm is trivalent, with its 4f electrons held in the core, so their levels are left out of the gap. The blank's layer has as many cations as this one. What HSE06 adds to the blank is taken from a blank with eight. No cell was tested for whether bonds still join the silica to the hafnia.", "check_against_measurements": "At this dose the method failed its check. With La, Al and Y, mean shifts from the blank were 0.165 V off, where predicting no shift gives 0.166, though the three came out in the measured order. From the stack with no layer, which wasn't the check's zero, they were 0.05 V off. The measured values were interpolated or scaled from other doses, and the other elements and quantities are unchecked at this one. No measured shift was compared for Pm.", "limits": "There is no silicon channel, gate metal or fixed charge, and the layer was put at the interface by hand. The potentials have no explicit long-range electrostatics. PET-MAD's energies favour large dipoles more than r²SCAN's do, so it probably exaggerates differences between layers. The slab's free faces can set its gap. The melt's height is fixed by an assumed volume for each oxide, which the added thickness mostly repeats.", "note": "This is one small glass. Its step scatters from glass to glass by 0.6 to 1.2 V, depending on the layer, so only the mean of many is a prediction. A state's shares are as our DFT code divides it among the atoms, and another division would give other shares.", "caution": "Some of these results are doubtful; see the notes after them.", "zero_of_the_shifts": "The blank only adds HfO₂ to HfO₂, which should shift nothing, yet its vacuum step lies 0.21 ± 0.05 V from that of the stack with no layer, for an unknown cause. So the zero of these shifts is unsure by about that much, and those from the blank were mostly more negative than the measured ones.", "threshold_shift_of_all_cells_V": {"mean": -0.421, "standard_error": 0.082, "cells": 128, "mean_from_the_stack_with_no_layer": -0.207}, "r2SCAN": {"vacuum_step_hafnia_less_silica_eV": -0.367, "slab_gap_eV": 4.028, "highest_filled_state_shares": {"O": 0.96, "Si": 0.0, "Hf": 0.04, "Pm": 0.0}, "lowest_empty_state_shares": {"O": 0.4, "Si": 0.0, "Hf": 0.22, "Pm": 0.38}, "threshold_shift_V": -0.31, "largest_force_left_eV_per_angstrom": 0.112, "dopants": {"Pm": {"effective_coordination_number": 5.48, "oxygen_bond_angstrom": 2.413, "share_of_its_oxygens_on_Si": 0.27, "share_of_its_oxygens_on_Hf": 0.82}}, "Si_O_Si_bridges": 43, "oxygens_on_one_Si": 10, "O_O_bonds": 0}, "structure_from_the_learned_potentials": {"cell_angstrom": [10.5, 10.5, 28.0], "elements": "O Si O Si O O O O O O Si O Si O O O O Si O Si O O O Si O O Si O O O O Si Si Si O O Si O Si O O O O O O O Si Si Si O Si O Si Si O Si O O O O Si O Si Si O O O O O O Si O O Hf O O O O O O O Hf O O Hf O O Hf Hf Hf Hf O O O O O Hf O O O O O Hf O Hf Hf Hf O Hf O Hf Hf O O O Hf O Hf Hf O O O O Hf O O O O O O Hf O O Hf O O Hf O O Hf Hf O O O Pm O Pm O O O O Pm Pm O", "tags": "1000110001011011010110111001100111110001110011100010011110000100000001001121121222111222111222112121122121211221121121122122122221122211211222111111111111", "positions_angstrom": [[9.582, 3.111, 11.089], [8.499, 0.38, 6.494], [6.005, 5.307, 8.086], [9.253, 5.872, 7.029], [5.582, 4.81, 12.09], [6.944, 3.897, 10.087], [2.183, 1.842, 8.275], [8.112, 10.235, 7.937], [0.698, 2.908, 6.354], [6.314, 8.899, 9.238], [9.8, 2.844, 7.201], [9.741, 5.796, 10.428], [1.024, 2.309, 9.275], [5.594, 0.103, 7.468], [3.593, 2.836, 14.11], [6.254, 2.642, 14.874], [1.512, 9.627, 7.943], [6.004, 7.731, 10.278], [10.091, 1.973, 8.538], [8.893, 7.077, 9.928], [4.365, 4.11, 9.907], [7.318, 10.379, 5.482], [6.573, 1.011, 9.769], [4.505, 5.395, 10.934], [4.748, 0.783, 11.729], [7.854, 5.862, 6.197], [1.434, 7.113, 6.18], [7.132, 10.052, 11.824], [2.812, 8.359, 9.963], [1.994, 0.681, 5.914], [9.397, 4.352, 7.568], [8.698, 9.487, 11.883], [10.298, 1.739, 11.673], [0.081, 2.25, 16.481], [9.507, 0.378, 11.624], [5.095, 8.313, 11.507], [5.011, 2.874, 6.279], [5.503, 6.865, 5.979], [4.252, 7.87, 5.987], [7.385, 6.913, 10.526], [3.354, 6.294, 11.682], [1.128, 1.504, 10.692], [9.069, 6.907, 8.292], [4.816, 9.271, 5.271], [9.261, 8.516, 10.64], [1.063, 3.911, 9.644], [6.94, 3.842, 11.746], [2.5, 8.381, 8.335], [2.096, 2.129, 6.67], [8.59, 2.023, 6.472], [3.468, 7.975, 11.457], [5.71, 4.23, 5.698], [5.738, 3.947, 8.962], [0.056, 4.476, 10.802], [8.023, 4.412, 12.864], [6.288, 0.888, 11.374], [0.68, 4.715, 12.252], [1.685, 7.072, 7.799], [0.053, 6.23, 6.061], [9.991, 10.393, 6.188], [1.025, 9.971, 6.413], [5.021, 6.516, 9.873], [6.66, 10.376, 8.649], [6.28, 5.552, 6.485], [3.852, 8.416, 7.453], [5.303, 1.534, 5.397], [3.381, 3.003, 6.245], [5.571, 2.79, 7.824], [1.128, 8.597, 5.585], [0.362, 2.149, 13.117], [5.718, 0.02, 5.844], [2.946, 6.941, 5.494], [8.346, 0.252, 16.467], [3.223, 8.796, 14.834], [6.361, 9.135, 20.909], [4.606, 3.927, 16.628], [9.722, 8.196, 17.104], [6.358, 3.888, 20.911], [8.28, 10.266, 19.052], [8.111, 3.562, 22.722], [8.111, 8.813, 22.722], [4.609, 5.002, 21.204], [2.462, 5.981, 17.065], [4.9, 7.763, 14.987], [9.814, 10.054, 17.761], [9.86, 9.136, 20.906], [1.117, 1.12, 22.669], [8.109, 10.251, 21.196], [4.44, 1.976, 15.632], [2.79, 0.158, 18.196], [9.886, 4.172, 18.612], [9.863, 1.161, 20.715], [4.611, 1.12, 22.668], [2.857, 3.889, 20.911], [6.88, 2.25, 12.062], [1.466, 8.001, 15.116], [4.611, 10.25, 21.197], [6.023, 6.086, 17.534], [1.108, 3.56, 22.729], [0.665, 0.755, 16.604], [7.431, 4.224, 16.598], [6.36, 6.412, 20.72], [2.859, 7.666, 22.301], [7.998, 4.867, 19.088], [2.859, 2.413, 22.296], [6.48, 0.016, 18.172], [9.86, 2.415, 22.297], [3.474, 0.278, 14.799], [7.62, 2.193, 16.208], [1.106, 8.813, 22.723], [1.11, 5.0, 21.204], [0.692, 6.618, 16.204], [7.648, 6.838, 15.462], [2.862, 1.166, 20.709], [9.756, 5.741, 17.455], [2.818, 4.109, 17.771], [4.606, 3.56, 22.725], [6.2, 4.152, 18.308], [9.912, 4.024, 13.634], [9.863, 3.885, 20.91], [8.103, 1.123, 22.666], [1.252, 4.533, 19.12], [1.116, 6.372, 22.673], [1.109, 10.252, 21.196], [6.764, 8.56, 17.567], [2.864, 6.416, 20.717], [2.858, 9.14, 20.914], [9.86, 6.412, 20.719], [8.112, 6.372, 22.675], [0.03, 5.398, 14.838], [7.946, 6.817, 17.346], [6.358, 1.162, 20.71], [4.611, 8.809, 22.722], [6.361, 7.664, 22.301], [1.038, 10.168, 18.978], [5.817, 0.447, 16.278], [9.86, 7.668, 22.298], [4.378, 4.776, 19.045], [1.092, 3.469, 16.759], [6.358, 2.414, 22.294], [8.112, 5.002, 21.202], [4.61, 6.369, 22.679], [3.134, 9.081, 17.054], [6.611, 2.167, 18.02], [4.347, 7.412, 18.308], [2.893, 8.81, 12.719], [7.043, 9.064, 14.912], [4.624, 10.101, 18.997], [3.248, 1.949, 17.454], [8.744, 8.88, 13.349], [9.49, 2.396, 17.75], [5.932, 5.169, 14.984], [2.855, 1.259, 12.744], [9.524, 2.636, 15.264]]}, "structure_after_r2SCAN": {"cell_angstrom": [10.5, 10.5, 28.0], "elements": "O Si O Si O O O O O O Si O Si O O O O Si O Si O O O Si O O Si O O O O Si Si Si O O Si O Si O O O O O O O Si Si Si O Si O Si Si O Si O O O O Si O Si Si O O O O O O Si O O Hf O O O O O O O Hf O O Hf O O Hf Hf Hf Hf O O O O O Hf O O O O O Hf O Hf Hf Hf O Hf O Hf Hf O O O Hf O Hf Hf O O O O Hf O O O O O O Hf O O Hf O O Hf O O Hf Hf O O O Pm O Pm O O O O Pm Pm O", "tags": "1000110001011011010110111001100111110001110011100010011110000100000001001121121222111222111222112121122121211221121121122122122221122211211222111111111111", "positions_angstrom": [[9.558, 2.983, 11.12], [8.499, 0.38, 6.494], [6.005, 5.307, 8.086], [9.253, 5.872, 7.029], [5.48, 4.76, 12.076], [6.922, 3.879, 10.087], [2.183, 1.842, 8.275], [8.112, 10.235, 7.937], [0.698, 2.908, 6.354], [6.285, 8.893, 9.24], [9.8, 2.844, 7.201], [9.65, 5.677, 10.385], [1.019, 2.254, 9.284], [5.594, 0.103, 7.468], [3.38, 2.431, 13.819], [6.0, 2.341, 14.61], [1.512, 9.627, 7.943], [5.963, 7.701, 10.257], [10.091, 1.973, 8.538], [8.851, 7.01, 9.929], [4.34, 4.094, 9.853], [7.318, 10.379, 5.482], [6.556, 1.001, 9.762], [4.44, 5.362, 10.89], [4.622, 0.587, 11.582], [7.854, 5.862, 6.197], [1.434, 7.113, 6.18], [7.076, 10.013, 11.802], [2.803, 8.349, 9.934], [1.994, 0.681, 5.914], [9.397, 4.352, 7.568], [8.614, 9.382, 11.902], [10.295, 1.602, 11.666], [-0.129, 1.861, 16.104], [9.494, 0.248, 11.721], [5.055, 8.219, 11.518], [5.011, 2.874, 6.279], [5.503, 6.865, 5.979], [4.252, 7.87, 5.987], [7.327, 6.856, 10.488], [3.26, 6.229, 11.608], [1.083, 1.342, 10.632], [9.069, 6.907, 8.292], [4.816, 9.271, 5.271], [9.21, 8.443, 10.64], [1.054, 3.836, 9.701], [6.824, 3.76, 11.73], [2.5, 8.381, 8.335], [2.096, 2.129, 6.67], [8.59, 2.023, 6.472], [3.425, 7.893, 11.402], [5.71, 4.23, 5.698], [5.738, 3.947, 8.962], [-0.002, 4.394, 10.816], [7.906, 4.293, 12.827], [6.166, 0.801, 11.339], [0.581, 4.67, 12.262], [1.685, 7.072, 7.799], [0.053, 6.23, 6.061], [9.991, 10.393, 6.188], [1.025, 9.971, 6.413], [4.957, 6.502, 9.837], [6.66, 10.376, 8.649], [6.28, 5.552, 6.485], [3.852, 8.416, 7.453], [5.303, 1.534, 5.397], [3.381, 3.003, 6.245], [5.571, 2.79, 7.824], [1.128, 8.597, 5.585], [0.462, 2.018, 13.054], [5.718, 0.02, 5.844], [2.946, 6.941, 5.494], [8.124, -0.086, 16.098], [3.041, 8.433, 14.719], [6.045, 8.573, 20.549], [4.31, 3.626, 16.284], [9.513, 7.891, 16.81], [6.043, 3.326, 20.55], [7.96, 9.863, 18.716], [7.796, 3.0, 22.361], [7.795, 8.251, 22.362], [4.293, 4.44, 20.844], [2.19, 5.684, 16.934], [4.701, 7.357, 14.678], [9.523, 9.749, 17.457], [9.544, 8.574, 20.546], [0.802, 0.558, 22.309], [7.794, 9.689, 20.836], [4.213, 1.663, 15.357], [2.495, -0.237, 17.882], [9.54, 3.801, 18.27], [9.547, 0.599, 20.355], [4.296, 0.558, 22.308], [2.541, 3.327, 20.551], [6.678, 2.185, 12.024], [1.3, 7.582, 14.765], [4.295, 9.688, 20.837], [5.697, 5.772, 17.265], [0.792, 2.998, 22.369], [0.458, 0.373, 16.306], [7.178, 3.905, 16.303], [6.044, 5.85, 20.359], [2.544, 7.104, 21.94], [7.669, 4.412, 18.768], [2.544, 1.851, 21.936], [6.16, -0.349, 17.866], [9.544, 1.853, 21.937], [3.184, -0.066, 14.702], [7.382, 1.844, 15.874], [0.79, 8.251, 22.363], [0.794, 4.438, 20.843], [0.444, 6.456, 16.065], [7.394, 6.488, 15.192], [2.547, 0.604, 20.348], [9.48, 5.447, 17.255], [2.506, 3.679, 17.432], [4.29, 2.998, 22.364], [5.888, 3.778, 17.948], [9.793, 3.841, 13.552], [9.547, 3.323, 20.55], [7.787, 0.561, 22.306], [0.936, 4.01, 18.752], [0.8, 5.81, 22.312], [0.793, 9.69, 20.835], [6.614, 8.253, 17.158], [2.549, 5.854, 20.356], [2.543, 8.578, 20.554], [9.544, 5.85, 20.359], [7.796, 5.81, 22.314], [-0.258, 5.193, 14.783], [7.639, 6.466, 17.077], [6.042, 0.6, 20.35], [4.295, 8.247, 22.362], [6.045, 7.102, 21.941], [0.758, 9.718, 18.647], [5.579, 0.057, 15.942], [9.544, 7.106, 21.938], [4.055, 4.349, 18.713], [0.927, 3.064, 16.246], [6.042, 1.852, 21.934], [7.796, 4.44, 20.841], [4.294, 5.807, 22.318], [2.82, 8.568, 16.848], [6.338, 1.8, 17.68], [3.838, 6.834, 18.163], [2.762, 8.733, 12.597], [6.812, 8.697, 14.763], [4.321, 9.648, 18.659], [3.023, 1.588, 17.237], [8.582, 8.673, 13.311], [9.297, 2.018, 17.39], [5.689, 4.95, 14.778], [2.684, 0.779, 12.601], [9.264, 2.269, 14.933]]}, "notes_on_the_results": {"known_limit": "Where our DFT code holds a lanthanide's 4f shell in the core, it uses pslibrary's PAW files with an added f projector. That projector was set by agreement with VASP, so a repeat in VASP isn't wholly independent. "}, "run_times": ["melt and quench of 2 cells with the learned potential PET-MAD, 64 runs (154 atoms): 2,827 to 5,290 s each on 4 vCPUs (AMD EPYC).", "r²SCAN relaxation in our DFT code, 128 runs (154 atoms): 116 to 854 s each on 16 vCPUs (AMD EPYC, Intel Xeon).", "HSE06 single point in our DFT code, 4 runs (154 atoms): 492 to 603 s each on 16 vCPUs (AMD EPYC)."]}